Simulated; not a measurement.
{"formula": "Ti6Mn5Ga", "space_group": "Immm", "property": "orbital make-up of the electronic states", "method": {"name": "r²SCAN, with Löwdin's projections of the states", "program": "our DFT code", "known_error": "In our tests on 61 crystals, our DFT code and VASP agreed within 0.05 eV on a centre and 1 point on a share nine times in ten, but another choice of orbitals often changes a share by 10 to 60% of itself, and typically moves a centre by 0.1 eV, or by 0.3 for an early metal's d and 0.7 for a metal's p."}, "notes": ["Our DFT code projects the states on free atoms' orbitals, made orthogonal by Löwdin's method, and our own script averages over energy, so counts and shares are approximate.", "A shell's centre is the mean energy of the middle 80% of its filled states, over all its element's atoms, and its marks are the means around their 10% and 90% points. Its count includes its share of the bonds, so a formally empty shell has one too.", "Energies are from the Fermi level, and states are counted down to −12 eV, or −17 for Ti 3d, Ga 4s and Ga 4p. A shell may have gaps between its marks, so its centre is a mean and needn't be a level. Weight in a distant band can pull a mark far out, and the centre too.", "Densities of states are of both spins, and are converged to about 5%, except beside narrow peaks and in dips. Those at the Fermi level are averaged over about 0.1 eV, so beside a steep edge they take in its tail.", "The rest of the states lies in shells that aren't named, such as most elements' outer s, or in no orbital, as between the atoms. Most metals' empty p shells aren't projected on, so their neighbours' counts and shares take in part of that weight.", "The remaining notes are on the crystal's structure and ground state.", "r²SCAN can give a metal moments that are too large, or that the real one lacks, and can choose the wrong order."], "structure": {"cell": {"a": 4.374, "b": 6.143, "c": 13.014}, "sites": [["Ti", "4g", 0, 0.2406, 0], ["Ti", "8l", 0, 0.2553, 0.3293], ["Mn", "2b", 0, 0.5, 0.5], ["Mn", "4i", 0, 0, 0.166], ["Mn", "4j", 0.5, 0, 0.3324], ["Ga", "2c", 0.5, 0.5, 0]], "relaxed_in": "r²SCAN", "starting_structure": "a calculated one from the Alexandria database"}, "values": {"filled_shells": {"Ti 3d": {"electrons_per_atom": 2.9, "centre_eV": -1.71, "lower_mark_eV": -3.5, "upper_mark_eV": -0.4}, "Mn 3d": {"electrons_per_atom": 5.9, "centre_eV": -2.03, "lower_mark_eV": -3.2, "upper_mark_eV": -0.5}, "Ga 4s": {"electrons_per_atom": 1.3, "centre_eV": -7.01, "lower_mark_eV": -8.1, "upper_mark_eV": -3.2}, "Ga 4p": {"electrons_per_atom": 2.8, "centre_eV": -2.74, "lower_mark_eV": -4.8, "upper_mark_eV": -0.7}}, "states_at_the_fermi_level_per_eV_per_atom": 0.89, "mean_states_per_eV_per_atom_in_ranges_from_the_fermi_level": {"−1.5 to 0 eV": 1.03, "−0.3 to 0 eV": 1.03, "0 to 0.3 eV": 0.95, "0 to 1.5 eV": 0.88}, "shares_at_the_fermi_level_percent": {"Ti 3d": 44, "Mn 3d": 40, "Ga 4p": 3, "the rest": 13}, "states_at_the_fermi_level_per_eV_per_atom_of_its_element": {"Ti 3d": 0.79, "Mn 3d": 0.86, "Ga 4s": 0.051, "Ga 4p": 0.29}}, "ground_state": {"method": "r²SCAN", "program": "our DFT code", "energy_above_hull_meV_per_atom": 26, "magnetic_order": "ferrimagnetic"}, "notes_on_the_results": {"notes": ["Within 1.5 eV of the Fermi level the density of states, per eV and atom and averaged over about 0.1 eV, is highest (1.33) at −0.65 eV. Within 1.5 eV of the Fermi level it is lowest (0.59) at +0.75 eV."]}, "run_times": {"this_property": ["Our DFT code, r²SCAN single point with density of states (12 atoms, 9×9×9 k-mesh, 16×16×16 k-mesh for the density of states, spin-polarised): 2.4 min on 16 vCPUs (AMD EPYC)."]}}